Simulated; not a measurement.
{"formula": "LaY", "space_group": "R3m", "property": "magnetic ground state among collinear orders", "method": {"name": "r²SCAN", "program": "dft", "known_error": "On metals with no moment on V to Ni or in an f shell in our tests, it told rightly whether a magnet has a net moment or is an antiferromagnet in 4 of 7, gave moments to 7 of 18 that have no magnetic order, and made weak magnets' moments several times too large. Its competing phases and elements may have used any of our builds. Put on one zero, their energies agreed within 0.13 meV per atom in nine of ten, but about one magnetic run in fifty ended in another state."}, "notes": ["The moments are spins alone, and a site's is that within a sphere whose radius is about 0.4 of its atom's shortest bond.", "A label such as La2 counts that element's sites, in the structure's order.", "r²SCAN can give a metal moments that are too large, or that the real one lacks, and can choose the wrong order."], "caution": "Some of these results are doubtful; see the notes after them.", "values": {"magnetic_order": "ferrimagnetic", "kind_of_order_is_decided_in_this_method": true, "net_moment_μB_per_formula_unit": 0.15, "magnetisation_T": 0.025, "site_moments_μB": {"La2": -0.22, "Y1": 0.3, "Y2": -0.22, "Y3": 0.36}, "spin_polarisation_at_fermi_level_percent": -14, "list_of_orders": [{"order": "the ground state's order (spins opposed in all of the Y2–Y3 pairs at 3.60 Å, all of the La2–Y1 pairs at 3.69 Å, none of the Y2–Y2 pairs at 3.72 Å and all of the Y1–Y2 pairs at 6.29 Å)", "energy_meV_per_magnetic_atom": 0}, {"order": "spins opposed in all of the Y2–Y3 pairs at 3.60 Å and none of the Y2–Y2 pairs at 3.72 Å (no moment on La and 0.3 μB on only 2/3 of the Y)", "energy_meV_per_magnetic_atom": 4.0}, {"order": "parallel spins (0.1 μB on La and 0.2 μB on only 2/3 of the Y)", "energy_meV_per_magnetic_atom": 5.1}]}, "structure": {"cell": {"a": 3.721, "c": 53.645}, "sites": [["La", "3a", 0, 0, 0], ["La", "3a", 0, 0, 0.111], ["La", "3a", 0, 0, 0.5026], ["Y", "3a", 0, 0, 0.3883], ["Y", "3a", 0, 0, 0.6115], ["Y", "3a", 0, 0, 0.891]], "relaxed_in": "r²SCAN", "starting_structure": "a calculated one from the Materials Project"}, "ground_state": {"method": "r²SCAN", "program": "dft", "energy_above_hull_meV_per_atom": 2}, "notes_on_the_results": {"notes": ["By their coarse meshes of k-points, the list's energies can be several meV off.", "The polarisation is averaged over about 0.1 eV, and is negative since it favours the minority spin.", "Spins are opposed in all of the Y2–Y3 pairs at 3.60 Å and in all of the La2–Y1 pairs at 3.69 Å.", "This is the lowest state found from 33 collinear starts. The list's distances and energies, per magnetic atom, are from rougher runs with fewer k-points, on the structure relaxed from parallel spins. With the two compared states relaxed and with the full k-points, this state lies 4.9 meV per magnetic atom below the state whose large Y spins are parallel. The list leaves out further states, from +6.0 up. The atoms that count as magnetic here are 1/3 of the La and all of the Y."]}}